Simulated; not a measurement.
{"formula": "C8H24MnN2Se10Sn4", "space_group": "I-4", "property": "electric field gradients and quadrupole couplings", "method": {"name": "r²SCAN+rVV10", "program": "dft", "known_error": "In our tests on 74 crystals, none a known magnet or with a U, 83 quadrupole couplings lay typically 10% from the measured ones, but small ones can be far off, and in four salts with nearly degenerate d orbitals Fe's Mössbauer splittings were mostly 1.6 to 3 times too large."}, "notes": ["The gradients are for atoms at rest. Vzz is the tensor's principal value of largest size. A coupling is the size of eQVzz/h, for the isotope's tabulated quadrupole moment Q (Stone, IAEA, INDC(NDS)-0833, 2021). A site's number counts its element's sites in the structure's order.", "Spin–orbit coupling is left out, which can move the gradients at and beside Sn. In our tests it moved some heavy elements' by next to nothing, and Bi's in Bi₂Se₃ by over half.", "The gradients are those of the magnetic state, whose order, uneven filling of the orbitals or slight distortion can give a site a gradient or an asymmetry that the structure's symmetry forbids. Where it makes a site's atoms differ, the largest is given. An NQR line leaves out the hyperfine field of that order, which would split it.", "Our tests had no ²H, and no ¹⁴N in a molecule. Where water or a CH₃, NH₃ or NH₄ group turns, a measured coupling is an average, and can be far smaller.", "The remaining notes are on the crystal's structure and ground state.", "Without a U, the gap in r²SCAN+rVV10 of a compound with moments on an open d shell can be several times too narrow.", "r²SCAN+rVV10 can choose the wrong magnetic order, or give one to a crystal that really has none."], "values": {"sites": {"N1": {"Vzz_1e21_V_per_m2": -0.043, "asymmetry": 0.0, "isotope": "14N", "quadrupole_coupling_size_MHz": 0.021, "highest_NQR_line_MHz": 0.016}, "N2": {"Vzz_1e21_V_per_m2": 0.044, "asymmetry": 0.0, "isotope": "14N", "quadrupole_coupling_size_MHz": 0.022, "highest_NQR_line_MHz": 0.016}, "H1": {"Vzz_1e21_V_per_m2": 2.72, "asymmetry": 0.11, "isotope": "2H", "quadrupole_coupling_size_MHz": 0.188, "highest_NQR_line_MHz": 0.146}, "H2": {"Vzz_1e21_V_per_m2": 2.63, "asymmetry": 0.1, "isotope": "2H", "quadrupole_coupling_size_MHz": 0.181, "highest_NQR_line_MHz": 0.141}, "H3": {"Vzz_1e21_V_per_m2": 2.66, "asymmetry": 0.1, "isotope": "2H", "quadrupole_coupling_size_MHz": 0.184, "highest_NQR_line_MHz": 0.142}, "H4": {"Vzz_1e21_V_per_m2": 2.67, "asymmetry": 0.09, "isotope": "2H", "quadrupole_coupling_size_MHz": 0.185, "highest_NQR_line_MHz": 0.143}, "H5": {"Vzz_1e21_V_per_m2": 2.66, "asymmetry": 0.09, "isotope": "2H", "quadrupole_coupling_size_MHz": 0.184, "highest_NQR_line_MHz": 0.142}, "H6": {"Vzz_1e21_V_per_m2": 2.69, "asymmetry": 0.1, "isotope": "2H", "quadrupole_coupling_size_MHz": 0.186, "highest_NQR_line_MHz": 0.144}, "Mn": {"Vzz_1e21_V_per_m2": 3.72, "asymmetry": 0.0, "Vzz_axis": "along c", "isotope": "55Mn", "quadrupole_coupling_size_MHz": 29.6, "highest_NQR_line_MHz": 8.89}, "Sn": {"Vzz_1e21_V_per_m2": -7.24, "asymmetry": 0.31}, "C1": {"Vzz_1e21_V_per_m2": 4.12, "asymmetry": 0.05}, "C2": {"Vzz_1e21_V_per_m2": 4.15, "asymmetry": 0.03}, "Se1": {"Vzz_1e21_V_per_m2": -38.5, "asymmetry": 0.31}, "Se2": {"Vzz_1e21_V_per_m2": -36.7, "asymmetry": 0.29}, "Se3": {"Vzz_1e21_V_per_m2": 36.4, "asymmetry": 0.29}}}, "structure": {"cell": {"a": 9.835, "c": 15.335}, "sites": [["N", "2a", 0, 0, 0], ["N", "2c", 0, 0.5, 0.25], ["H", "8g", 0.0284, 0.149, 0.0961], ["H", "8g", 0.0512, 0.3611, 0.1517], ["H", "8g", 0.0699, 0.1353, 0.9028], ["H", "8g", 0.0585, 0.7046, 0.2355], ["H", "8g", 0.0908, 0.3751, 0.3453], ["H", "8g", 0.095, 0.8087, 0.0143], ["Mn", "2b", 0, 0, 0.5], ["Sn", "8g", 0.0829, 0.3117, 0.6567], ["C", "8g", 0.0361, 0.6182, 0.1934], ["C", "8g", 0.0549, 0.8887, 0.0562], ["Se", "4f", 0, 0.5, 0.5548], ["Se", "8g", 0.1101, 0.7832, 0.7485], ["Se", "8g", 0.1293, 0.8069, 0.4292]], "relaxed_in": "r²SCAN+rVV10", "starting_structure": "a calculated one from the Materials Project"}, "ground_state": {"method": "r²SCAN+rVV10", "program": "dft", "energy_above_hull_meV_per_atom": 66, "magnetic_order": "antiferromagnetic"}, "notes_on_the_results": {"notes": ["By Löwdin's projections, Mn's d orbitals hold 5.34 electrons, and dxy + dx²−y² − (dxz + dyz)/2 − dz² is +0.03, with z along the axis of Vzz. These counts move charge from anions to cations, so they compare only between sites with like neighbours, and to about 0.03 electron. A positive imbalance makes Vzz more positive, but uneven p orbitals, which aren't counted, often outweigh it.", "The remaining notes are on the crystal's structure and ground state.", "The spins lie 9.8 Å or more apart and hardly couple, so they would be paramagnetic at all but the lowest temperatures."]}, "run_times": {"this_property": ["r²SCAN+rVV10 single point with electric field gradients (98 atoms, 32 k-points, spin-polarised): 4.9 min on 16 vCPUs (AMD EPYC).", "r²SCAN+rVV10 single point (98 atoms, 32 k-points, spin-polarised): 5.6 min on 16 vCPUs (AMD EPYC).", "Together these used 2.8 vCPU-hours."]}}